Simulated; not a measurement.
{"formula": "Mg2CdS3", "space_group": "Fdd2", "property": "second-order optical susceptibility", "method": {"name": "r²SCAN perturbation theory to third order, for the electrons at low frequency with the ions held", "program": "The DFT code, with our own scripts for the figures over directions", "known_error": "In our tests on 17 crystals with gaps over 1.5 eV in r²SCAN, a main entry was typically 15% from the one measured with infrared light and at worst 3 times it, in NaNO₂, and small entries were far rougher."}, "notes": ["The response has local fields but no excitons, and keeps r²SCAN's own gap, which is about 3.1 eV on its k-mesh, though a mesh can miss the band edges.", "d is half of χ⁽²⁾, in Voigt's notation with x, y and z along a, b and c. Symmetry, and Kleinman's at low frequency, gives the entries that aren't listed, and all change sign in the inverted crystal.", "A powder's d is Kurtz and Perry's root mean square over orientations, which ignores phase matching. The largest d is a size, without its sign.", "Miller's ratio is the powder's d over the cube of the mean linear susceptibility.", "The remaining notes are on the crystal's structure and ground state.", "The gap in r²SCAN is typically 20 to 30% too narrow, by our tests."], "structure": {"cell": {"a": 8.102, "b": 24.308, "c": 11.464}, "sites": [["Mg", "8a", 0, 0, 0], ["Mg", "8a", 0, 0, 0.4994], ["Mg", "16b", 0.0008, 0.166, 0.4989], ["Cd", "16b", 0.0007, 0.3319, 0.4992], ["S", "16b", 0.0003, 0.2464, 0.3703], ["S", "16b", 0.0077, 0.0814, 0.8751], ["S", "16b", 0.0073, 0.4171, 0.8775]], "relaxed_in": "r²SCAN", "starting_structure": "a calculated one from the Alexandria database"}, "values": {"powder_d_pm_per_V": 3.97, "largest_d_with_pump_and_harmonic_polarised_alike_pm_per_V": 5.44, "light_polarised_for_that_d": "at θ = 55° from z and φ = 90° from x", "d_pm_per_V": {"d32": -4.72, "d31": 4.67, "d33": 0.08}, "refractive_indices_for_light_polarised": {"along a": 2.062, "along b": 2.061, "along c": 2.06}, "miller_ratio_pm_per_V": 0.116}, "ground_state": {"method": "r²SCAN", "program": "dft", "energy_above_hull_meV_per_atom": 21, "magnetic_order": "none"}, "run_times": {"this_property": ["r²SCAN DFPT Raman tensors and χ⁽²⁾ with their ground state (24 atoms, 9 k-points, 72-point k-mesh for the density and further k-points of its own for the field's response): 5.6 min on 16 vCPUs (Intel Xeon)."]}}